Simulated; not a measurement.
{"formula": "Ba2CdNpO6", "space_group": "P2_1/c", "property": "magnetic ordering temperature, exchange couplings and magnons", "method": {"name": "r²SCAN+U (U = 1 eV on Np) fit to collinear orders' energies, with a classical Monte Carlo", "program": "The DFT code and UppASD 6.0.2", "known_error": "Our tests had too few crystals with such spins to give its error."}, "notes": ["These values belong to the calculated collinear order, which may well not be the real one, and another order would have others.", "The couplings are from the energies of collinear orders, with the relaxed crystal held. 17 runs were made, in cells of up to 40 atoms. The k-meshes have 16 to 36 points.", "The Curie–Weiss temperature is much rougher than an ordering temperature, and can have the wrong sign where couplings compete.", "With the same couplings, quantum spins S would have mean-field and Curie–Weiss temperatures (S + 1)/S times as large as these classical ones.", "With a U the couplings and magnons may still be too strong. Classical spins order too low, which can hide that in the temperature.", "The remaining notes are on the crystal's structure and ground state.", "The ground state's moments on neptunium are the spins alone, without the orbital moments that spin–orbit coupling brings. The real moments on neptunium, and their order, may be quite different, or they may vanish.", "With spin–orbit coupling a gap in r²SCAN+U is usually too narrow, so it needn't be nearer the real one than the gap without.", "r²SCAN+U can choose the wrong magnetic order, or give one to a crystal that really has none."], "caution": "Some of these results are doubtful; see the notes after them.", "structure": {"cell": {"a": 6.122, "b": 6.06, "c": 10.524, "beta": 125.47}, "sites": [["Ba", "4e", 0.2531, 0.0112, 0.7494], ["Cd", "2a", 0, 0, 0], ["Np", "2d", 0.5, 0, 0.5], ["O", "4e", 0.2012, 0.0062, 0.2635], ["O", "4e", 0.2813, 0.7227, 0.0325], ["O", "4e", 0.3135, 0.2461, 0.0338]], "relaxed_in": "r²SCAN+U (U = 1 eV on Np)", "starting_structure": "a calculated one from the Alexandria database"}, "values": {"neel_temperature_K": null}, "ground_state": {"method": "r²SCAN+U", "program": "dft", "energy_above_hull_meV_per_atom": 0, "magnetic_order": "antiferromagnetic"}, "notes_on_the_results": {"notes": ["Because of the f moments of Np, none of the figures below is given as a value.", "They are fitted to E = −Σ J e·e over pairs of unit vectors, so a positive J favours parallel spins. There are 6 couplings, out to 8.6 Å, which take in those of longer bonds. The fit has no separate term for one bond within that reach, at 8.61 Å, so its coupling is either missing or taken in by others. The fit misses the energies by 0.00 meV per spin, where those energies span 2.7 meV per spin. The spins are Np 1.0 μB, by the orders' net moments. Spin–orbit coupling is left out, and the functional describes the f moments of Np badly, so what follows may be far from the truth.", "The chief couplings in meV, each with the first atom's number of such neighbours and how their spins lie: Np–Np −0.41 (2 at 6.07 Å, opposed), −0.31 (4 at 6.07 Å, half opposed), −0.30 (4 at 6.07 Å, half opposed), −0.30 (2 at 6.12 Å, opposed), −0.01 (2 at 8.57 Å, parallel), −0.02 (2 at 8.61 Å, parallel).", "All of one atom's couplings add up to: Np +1.34 meV. In such a sum each counts as positive where it favours this order. In the model, parallel spins lie 2.6 meV per spin above this order, with the structure held.", "Cooled in UppASD, the model ends in another collinear order, 0.02 meV per spin below this order. That gain is 3.4% of the cooled state's energy. In that state the Np–Np pairs at 6.07 Å that are opposed in this order have a mean cosine of −0.33, and the Np–Np pairs at 6.07 Å that are parallel in this order have a mean cosine of 0.00.", "In a classical Monte Carlo (UppASD) the cooled state orders at 2.2 K, against 5.4 K in mean field. That state isn't the collinear order that was calculated. In one direction its order has next to no stiffness, since its layers or chains are hardly coupled or since couplings cancel, and a lone layer or chain of such spins never quite orders. So the Monte Carlo's figure is only an estimate: the temperature at which the order spreads across the finite sample that was simulated, or across one of its layers. Whether and where the real crystal orders would depend on its anisotropy and on quantum fluctuations, which are left out. The Curie–Weiss temperature is −15 K for these classical spins.", "The remaining notes are on the crystal's structure and ground state.", "The ground state's band edges weren't searched for again with spin–orbit coupling, so its gap with that may be too wide."]}, "run_times": {"this_property": ["r²SCAN+U single point, 16 runs (spin-polarised): from 20 s (40 atoms, 16 k-points) to 74 s (40 atoms, 18 k-points) on 16 vCPUs, summing to 12 min.", "r²SCAN+U single point (20 atoms, 36 k-points, spin-polarised): 67 s on 4 vCPUs (Intel Xeon).", "UppASD, classical Heisenberg Monte Carlo temperature scan with the model's ground state (4 spins and 32 couplings per cell, supercells of some thousands of spins): 38 s on 16 vCPUs (AMD EPYC).", "Together these used 3.4 vCPU-hours."]}}